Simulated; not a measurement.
{"series": "A molecule breaks one of a surface atom's bonds (the etchant: H₂O; the proton's relay: none; the surface: Si₀.₅Ge₀.₅(100)-(2×1), with one H on each dimer atom; the site: 1; the atom's end groups at first: (OH); the kind of bond: one to the solid; the earlier steps' gas: H₂O)", "what_changes": "the number of earlier steps on that atom, and where an atom has unlike bonds the one that breaks", "about": "These values are gathered from the members' own records, and the series may have further members that aren't given here. A pair of members is compared in the methods that have both. The methods disagree on it if two put it in opposite orders, each by more than any stated margin, and it's otherwise too close to tell if one is within that margin. Signs are counted likewise. A percentage is null where the mean size is within the margin. Agreement between methods doesn't show that they're right.", "quantities": [{"quantity": "the barrier from the lowest earlier minimum on the surface to the saddle, in eV", "methods_and_checks": [{"for": ["0, (*Ge)₂(*SiH)Ge(OH), bond to *SiH (a dimer bond)"], "about": "Plane-wave PAW DFT on slabs in the DFT code, with no zero-point terms. A learned potential proposed the structures, r²SCAN+rVV10 converged them, and any other method is a single point on those. Where 17 saddles from the same search were set against experiments, mostly for small molecules on silicon and metals, r²SCAN+rVV10's energy from the gas was off by 0.38 eV on average (70% of their mean size), and too low in 16. Against seven measured activation energies of eliminations from silanes, halodisilanes and germanes in the gas, r²SCAN+rVV10 with zero-point terms was off by 0.18 eV on average (8%), and missed our mark on the changes between like reactions (0.28 eV off, or about 100% of their mean size). On those molecules ωB97M-V (7%) and CCSD(T) (5%) met our marks. The highest step of one atom's removal didn't predict the measured activation energies of eight whole etches of Si and SiO₂, and missed our mark. Three of those, all by halogens or their atoms, had a stage for which no path to a stable product was found, and the other five were off by 0.8 eV on average (about 80%). RPBE has no dispersion term, so can put a state that dispersion binds, as it does a large adsorbed molecule, far too high. The methods' agreement is therefore also counted without it."}, {"for": ["1, (*Ge)₂Ge(OH)₂, bond to *Ge (a back bond)", "2, (*Ge)Ge(OH)₃, bond to *Ge (a back bond)"], "about": "Plane-wave PAW DFT on slabs in the DFT code, with no zero-point terms. A learned potential proposed the structures, r²SCAN+rVV10 converged them, and any other method is a single point on those. Where 17 saddles from the same search were set against experiments, mostly for small molecules on silicon and metals, r²SCAN+rVV10's energy from the gas was off by 0.38 eV on average (70% of their mean size), and too low in 16. Against seven measured activation energies of eliminations from silanes, halodisilanes and germanes in the gas, r²SCAN+rVV10 with zero-point terms was off by 0.18 eV on average (8%), and missed our mark on the changes between like reactions (0.28 eV off, or about 100% of their mean size). On those molecules ωB97M-V (7%) and CCSD(T) (5%) met our marks. The highest step of one atom's removal didn't predict the measured activation energies of eight whole etches of Si and SiO₂, and missed our mark. Three of those, all by halogens or their atoms, had a stage for which no path to a stable product was found, and the other five were off by 0.8 eV on average (about 80%). RPBE has no dispersion term, so can put a state that dispersion binds, as it does a large adsorbed molecule, far too high. The methods' agreement is therefore also counted without it. A value “on a cluster” is a hybrid's on the slab, corrected to the named method on a cluster that is cut from it, and so isn't independent of that hybrid's."}], "members": [{"member": "0, (*Ge)₂(*SiH)Ge(OH), bond to *SiH (a dimer bond)", "note": "Its own record lists a doubt.", "r²SCAN+rVV10": 1.43, "HSE06-D3(BJ)": 1.45, "rev-vdW-DF2": 1.32, "RPBE": 1.43, "ωB97M-V": 1.55}, {"member": "1, (*Ge)₂Ge(OH)₂, bond to *Ge (a back bond)", "note": "Its own record lists a doubt.", "r²SCAN+rVV10": 1.55, "CCSD(T) on a cluster": 1.79, "HSE06-D3(BJ)": 1.68, "rev-vdW-DF2": 1.53, "RPBE": 1.54, "ωB97M-V": 1.71}, {"member": "2, (*Ge)Ge(OH)₃, bond to *Ge (a back bond)", "note": "Its own record lists a doubt. Earlier steps left its group in a pit, and the value includes the relief of any strain there.", "r²SCAN+rVV10": 1.63, "CCSD(T) on a cluster": 1.91, "HSE06-D3(BJ)": 1.65, "rev-vdW-DF2": 1.6, "RPBE": 1.57, "ωB97M-V": 1.86}], "agreement": {"margin": 0.03, "all methods but RPBE and CCSD(T) on a cluster": {"on_each_member's_sign": {"agree": 3, "disagree": 0}, "on_each_pair's_order": {"agree": 2, "disagree": 0, "too_close_to_tell": 1}}, "all methods": {"on_each_member's_sign": {"agree": 3, "disagree": 0}, "on_each_pair's_order": {"agree": 2, "disagree": 0, "too_close_to_tell": 1}}, "HSE06-D3(BJ) against r²SCAN+rVV10": {"on_each_member's_sign": {"agree": 3, "disagree": 0}, "on_each_pair's_order": {"agree": 2, "disagree": 0, "too_close_to_tell": 1}, "mean_difference": 0.0567, "mean_absolute_difference_as_percent_of_the_mean_size": 3.7, "mean_absolute_difference_in_changes_between_members_as_percent_of_their_mean_size": 55.0}, "rev-vdW-DF2 against r²SCAN+rVV10": {"on_each_member's_sign": {"agree": 3, "disagree": 0}, "on_each_pair's_order": {"agree": 3, "disagree": 0}, "mean_difference": -0.0533, "mean_absolute_difference_as_percent_of_the_mean_size": 3.5, "mean_absolute_difference_in_changes_between_members_as_percent_of_their_mean_size": 45.0}, "ωB97M-V against r²SCAN+rVV10": {"on_each_member's_sign": {"agree": 3, "disagree": 0}, "on_each_pair's_order": {"agree": 3, "disagree": 0}, "mean_difference": 0.17, "mean_absolute_difference_as_percent_of_the_mean_size": 11.1, "mean_absolute_difference_in_changes_between_members_as_percent_of_their_mean_size": 55.0}, "RPBE against r²SCAN+rVV10": {"on_each_member's_sign": {"agree": 3, "disagree": 0}, "on_each_pair's_order": {"agree": 2, "disagree": 0, "too_close_to_tell": 1}, "mean_difference": -0.0233, "mean_absolute_difference_as_percent_of_the_mean_size": 1.5, "mean_absolute_difference_in_changes_between_members_as_percent_of_their_mean_size": 30.0}, "CCSD(T) on a cluster against r²SCAN+rVV10": {"on_each_member's_sign": {"agree": 2, "disagree": 0}, "on_each_pair's_order": {"agree": 1, "disagree": 0}, "mean_difference": 0.26, "mean_absolute_difference_as_percent_of_the_mean_size": 16.4, "mean_absolute_difference_in_changes_between_members_as_percent_of_their_mean_size": 50.0}}}, {"quantity": "the largest rise on the whole way from the reactants to the products, any desorption included, in eV", "methods_and_checks": [{"for": ["0, (*Ge)₂(*SiH)Ge(OH), bond to *SiH (a dimer bond)"], "about": "Plane-wave PAW DFT on slabs in the DFT code, with no zero-point terms. A learned potential proposed the structures, r²SCAN+rVV10 converged them, and any other method is a single point on those. Where 17 saddles from the same search were set against experiments, mostly for small molecules on silicon and metals, r²SCAN+rVV10's energy from the gas was off by 0.38 eV on average (70% of their mean size), and too low in 16. Against seven measured activation energies of eliminations from silanes, halodisilanes and germanes in the gas, r²SCAN+rVV10 with zero-point terms was off by 0.18 eV on average (8%), and missed our mark on the changes between like reactions (0.28 eV off, or about 100% of their mean size). On those molecules ωB97M-V (7%) and CCSD(T) (5%) met our marks. The highest step of one atom's removal didn't predict the measured activation energies of eight whole etches of Si and SiO₂, and missed our mark. Three of those, all by halogens or their atoms, had a stage for which no path to a stable product was found, and the other five were off by 0.8 eV on average (about 80%). RPBE has no dispersion term, so can put a state that dispersion binds, as it does a large adsorbed molecule, far too high. The methods' agreement is therefore also counted without it."}, {"for": ["1, (*Ge)₂Ge(OH)₂, bond to *Ge (a back bond)", "2, (*Ge)Ge(OH)₃, bond to *Ge (a back bond)"], "about": "Plane-wave PAW DFT on slabs in the DFT code, with no zero-point terms. A learned potential proposed the structures, r²SCAN+rVV10 converged them, and any other method is a single point on those. Where 17 saddles from the same search were set against experiments, mostly for small molecules on silicon and metals, r²SCAN+rVV10's energy from the gas was off by 0.38 eV on average (70% of their mean size), and too low in 16. Against seven measured activation energies of eliminations from silanes, halodisilanes and germanes in the gas, r²SCAN+rVV10 with zero-point terms was off by 0.18 eV on average (8%), and missed our mark on the changes between like reactions (0.28 eV off, or about 100% of their mean size). On those molecules ωB97M-V (7%) and CCSD(T) (5%) met our marks. The highest step of one atom's removal didn't predict the measured activation energies of eight whole etches of Si and SiO₂, and missed our mark. Three of those, all by halogens or their atoms, had a stage for which no path to a stable product was found, and the other five were off by 0.8 eV on average (about 80%). RPBE has no dispersion term, so can put a state that dispersion binds, as it does a large adsorbed molecule, far too high. The methods' agreement is therefore also counted without it. A value “on a cluster” is a hybrid's on the slab, corrected to the named method on a cluster that is cut from it, and so isn't independent of that hybrid's."}], "members": [{"member": "0, (*Ge)₂(*SiH)Ge(OH), bond to *SiH (a dimer bond)", "note": "Its own record lists a doubt.", "r²SCAN+rVV10": 1.43, "HSE06-D3(BJ)": 1.45, "rev-vdW-DF2": 1.32, "RPBE": 1.43, "ωB97M-V": 1.55}, {"member": "1, (*Ge)₂Ge(OH)₂, bond to *Ge (a back bond)", "note": "Its own record lists a doubt.", "r²SCAN+rVV10": 1.55, "CCSD(T) on a cluster": 1.79, "HSE06-D3(BJ)": 1.68, "rev-vdW-DF2": 1.53, "RPBE": 1.54, "ωB97M-V": 1.71}, {"member": "2, (*Ge)Ge(OH)₃, bond to *Ge (a back bond)", "note": "Its own record lists a doubt. Earlier steps left its group in a pit, and the value includes the relief of any strain there.", "r²SCAN+rVV10": 1.63, "CCSD(T) on a cluster": 1.91, "HSE06-D3(BJ)": 1.65, "rev-vdW-DF2": 1.6, "RPBE": 1.57, "ωB97M-V": 1.86}], "agreement": {"margin": 0.03, "all methods but RPBE and CCSD(T) on a cluster": {"on_each_member's_sign": {"agree": 3, "disagree": 0}, "on_each_pair's_order": {"agree": 2, "disagree": 0, "too_close_to_tell": 1}}, "all methods": {"on_each_member's_sign": {"agree": 3, "disagree": 0}, "on_each_pair's_order": {"agree": 2, "disagree": 0, "too_close_to_tell": 1}}, "HSE06-D3(BJ) against r²SCAN+rVV10": {"on_each_member's_sign": {"agree": 3, "disagree": 0}, "on_each_pair's_order": {"agree": 2, "disagree": 0, "too_close_to_tell": 1}, "mean_difference": 0.0567, "mean_absolute_difference_as_percent_of_the_mean_size": 3.7, "mean_absolute_difference_in_changes_between_members_as_percent_of_their_mean_size": 55.0}, "rev-vdW-DF2 against r²SCAN+rVV10": {"on_each_member's_sign": {"agree": 3, "disagree": 0}, "on_each_pair's_order": {"agree": 3, "disagree": 0}, "mean_difference": -0.0533, "mean_absolute_difference_as_percent_of_the_mean_size": 3.5, "mean_absolute_difference_in_changes_between_members_as_percent_of_their_mean_size": 45.0}, "ωB97M-V against r²SCAN+rVV10": {"on_each_member's_sign": {"agree": 3, "disagree": 0}, "on_each_pair's_order": {"agree": 3, "disagree": 0}, "mean_difference": 0.17, "mean_absolute_difference_as_percent_of_the_mean_size": 11.1, "mean_absolute_difference_in_changes_between_members_as_percent_of_their_mean_size": 55.0}, "RPBE against r²SCAN+rVV10": {"on_each_member's_sign": {"agree": 3, "disagree": 0}, "on_each_pair's_order": {"agree": 2, "disagree": 0, "too_close_to_tell": 1}, "mean_difference": -0.0233, "mean_absolute_difference_as_percent_of_the_mean_size": 1.5, "mean_absolute_difference_in_changes_between_members_as_percent_of_their_mean_size": 30.0}, "CCSD(T) on a cluster against r²SCAN+rVV10": {"on_each_member's_sign": {"agree": 2, "disagree": 0}, "on_each_pair's_order": {"agree": 1, "disagree": 0}, "mean_difference": 0.26, "mean_absolute_difference_as_percent_of_the_mean_size": 16.4, "mean_absolute_difference_in_changes_between_members_as_percent_of_their_mean_size": 50.0}}}, {"quantity": "the saddle's energy from the gas, in eV", "methods_and_checks": [{"for": ["0, (*Ge)₂(*SiH)Ge(OH), bond to *SiH (a dimer bond)"], "about": "Plane-wave PAW DFT on slabs in the DFT code, with no zero-point terms. A learned potential proposed the structures, r²SCAN+rVV10 converged them, and any other method is a single point on those. Where 17 saddles from the same search were set against experiments, mostly for small molecules on silicon and metals, r²SCAN+rVV10's energy from the gas was off by 0.38 eV on average (70% of their mean size), and too low in 16. Against seven measured activation energies of eliminations from silanes, halodisilanes and germanes in the gas, r²SCAN+rVV10 with zero-point terms was off by 0.18 eV on average (8%), and missed our mark on the changes between like reactions (0.28 eV off, or about 100% of their mean size). On those molecules ωB97M-V (7%) and CCSD(T) (5%) met our marks. The highest step of one atom's removal didn't predict the measured activation energies of eight whole etches of Si and SiO₂, and missed our mark. Three of those, all by halogens or their atoms, had a stage for which no path to a stable product was found, and the other five were off by 0.8 eV on average (about 80%). RPBE has no dispersion term, so can put a state that dispersion binds, as it does a large adsorbed molecule, far too high. The methods' agreement is therefore also counted without it."}, {"for": ["1, (*Ge)₂Ge(OH)₂, bond to *Ge (a back bond)", "2, (*Ge)Ge(OH)₃, bond to *Ge (a back bond)"], "about": "Plane-wave PAW DFT on slabs in the DFT code, with no zero-point terms. A learned potential proposed the structures, r²SCAN+rVV10 converged them, and any other method is a single point on those. Where 17 saddles from the same search were set against experiments, mostly for small molecules on silicon and metals, r²SCAN+rVV10's energy from the gas was off by 0.38 eV on average (70% of their mean size), and too low in 16. Against seven measured activation energies of eliminations from silanes, halodisilanes and germanes in the gas, r²SCAN+rVV10 with zero-point terms was off by 0.18 eV on average (8%), and missed our mark on the changes between like reactions (0.28 eV off, or about 100% of their mean size). On those molecules ωB97M-V (7%) and CCSD(T) (5%) met our marks. The highest step of one atom's removal didn't predict the measured activation energies of eight whole etches of Si and SiO₂, and missed our mark. Three of those, all by halogens or their atoms, had a stage for which no path to a stable product was found, and the other five were off by 0.8 eV on average (about 80%). RPBE has no dispersion term, so can put a state that dispersion binds, as it does a large adsorbed molecule, far too high. The methods' agreement is therefore also counted without it. A value “on a cluster” is a hybrid's on the slab, corrected to the named method on a cluster that is cut from it, and so isn't independent of that hybrid's."}], "members": [{"member": "0, (*Ge)₂(*SiH)Ge(OH), bond to *SiH (a dimer bond)", "note": "Its own record lists a doubt.", "r²SCAN+rVV10": 0.93, "HSE06-D3(BJ)": 0.98, "rev-vdW-DF2": 0.88, "RPBE": 1.37, "ωB97M-V": 1.03}, {"member": "1, (*Ge)₂Ge(OH)₂, bond to *Ge (a back bond)", "note": "Its own record lists a doubt.", "r²SCAN+rVV10": 1.05, "CCSD(T) on a cluster": 1.32, "HSE06-D3(BJ)": 1.21, "rev-vdW-DF2": 1.06, "RPBE": 1.36, "ωB97M-V": 1.24}, {"member": "2, (*Ge)Ge(OH)₃, bond to *Ge (a back bond)", "note": "Its own record lists a doubt. Earlier steps left its group in a pit, and the value includes the relief of any strain there.", "r²SCAN+rVV10": 1.14, "CCSD(T) on a cluster": 1.48, "HSE06-D3(BJ)": 1.21, "rev-vdW-DF2": 1.16, "RPBE": 1.39, "ωB97M-V": 1.42}], "agreement": {"margin": 0.03, "all methods but RPBE and CCSD(T) on a cluster": {"on_each_member's_sign": {"agree": 3, "disagree": 0}, "on_each_pair's_order": {"agree": 2, "disagree": 0, "too_close_to_tell": 1}}, "all methods": {"on_each_member's_sign": {"agree": 3, "disagree": 0}, "on_each_pair's_order": {"agree": 0, "disagree": 0, "too_close_to_tell": 3}}, "HSE06-D3(BJ) against r²SCAN+rVV10": {"on_each_member's_sign": {"agree": 3, "disagree": 0}, "on_each_pair's_order": {"agree": 2, "disagree": 0, "too_close_to_tell": 1}, "mean_difference": 0.0933, "mean_absolute_difference_as_percent_of_the_mean_size": 9.0, "mean_absolute_difference_in_changes_between_members_as_percent_of_their_mean_size": 52.4}, "rev-vdW-DF2 against r²SCAN+rVV10": {"on_each_member's_sign": {"agree": 3, "disagree": 0}, "on_each_pair's_order": {"agree": 3, "disagree": 0}, "mean_difference": -0.00667, "mean_absolute_difference_as_percent_of_the_mean_size": 2.6, "mean_absolute_difference_in_changes_between_members_as_percent_of_their_mean_size": 33.3}, "ωB97M-V against r²SCAN+rVV10": {"on_each_member's_sign": {"agree": 3, "disagree": 0}, "on_each_pair's_order": {"agree": 3, "disagree": 0}, "mean_difference": 0.19, "mean_absolute_difference_as_percent_of_the_mean_size": 18.3, "mean_absolute_difference_in_changes_between_members_as_percent_of_their_mean_size": 85.7}, "RPBE against r²SCAN+rVV10": {"on_each_member's_sign": {"agree": 3, "disagree": 0}, "on_each_pair's_order": {"agree": 0, "disagree": 0, "too_close_to_tell": 3}, "mean_difference": 0.333, "mean_absolute_difference_as_percent_of_the_mean_size": 32.1, "mean_absolute_difference_in_changes_between_members_as_percent_of_their_mean_size": 90.5}, "CCSD(T) on a cluster against r²SCAN+rVV10": {"on_each_member's_sign": {"agree": 2, "disagree": 0}, "on_each_pair's_order": {"agree": 1, "disagree": 0}, "mean_difference": 0.305, "mean_absolute_difference_as_percent_of_the_mean_size": 27.9, "mean_absolute_difference_in_changes_between_members_as_percent_of_their_mean_size": 77.8}}}, {"quantity": "the adsorption energy, in eV", "methods_and_checks": [{"for": ["0, (*Ge)₂(*SiH)Ge(OH), bond to *SiH (a dimer bond)"], "about": "Plane-wave PAW DFT on slabs in the DFT code, with no zero-point terms. A learned potential proposed the structures, r²SCAN+rVV10 converged them, and any other method is a single point on those. Where 17 saddles from the same search were set against experiments, mostly for small molecules on silicon and metals, r²SCAN+rVV10's energy from the gas was off by 0.38 eV on average (70% of their mean size), and too low in 16. Against seven measured activation energies of eliminations from silanes, halodisilanes and germanes in the gas, r²SCAN+rVV10 with zero-point terms was off by 0.18 eV on average (8%), and missed our mark on the changes between like reactions (0.28 eV off, or about 100% of their mean size). On those molecules ωB97M-V (7%) and CCSD(T) (5%) met our marks. The highest step of one atom's removal didn't predict the measured activation energies of eight whole etches of Si and SiO₂, and missed our mark. Three of those, all by halogens or their atoms, had a stage for which no path to a stable product was found, and the other five were off by 0.8 eV on average (about 80%). RPBE has no dispersion term, so can put a state that dispersion binds, as it does a large adsorbed molecule, far too high. The methods' agreement is therefore also counted without it."}, {"for": ["1, (*Ge)₂Ge(OH)₂, bond to *Ge (a back bond)", "2, (*Ge)Ge(OH)₃, bond to *Ge (a back bond)"], "about": "Plane-wave PAW DFT on slabs in the DFT code, with no zero-point terms. A learned potential proposed the structures, r²SCAN+rVV10 converged them, and any other method is a single point on those. Where 17 saddles from the same search were set against experiments, mostly for small molecules on silicon and metals, r²SCAN+rVV10's energy from the gas was off by 0.38 eV on average (70% of their mean size), and too low in 16. Against seven measured activation energies of eliminations from silanes, halodisilanes and germanes in the gas, r²SCAN+rVV10 with zero-point terms was off by 0.18 eV on average (8%), and missed our mark on the changes between like reactions (0.28 eV off, or about 100% of their mean size). On those molecules ωB97M-V (7%) and CCSD(T) (5%) met our marks. The highest step of one atom's removal didn't predict the measured activation energies of eight whole etches of Si and SiO₂, and missed our mark. Three of those, all by halogens or their atoms, had a stage for which no path to a stable product was found, and the other five were off by 0.8 eV on average (about 80%). RPBE has no dispersion term, so can put a state that dispersion binds, as it does a large adsorbed molecule, far too high. The methods' agreement is therefore also counted without it. A value “on a cluster” is a hybrid's on the slab, corrected to the named method on a cluster that is cut from it, and so isn't independent of that hybrid's."}], "members": [{"member": "0, (*Ge)₂(*SiH)Ge(OH), bond to *SiH (a dimer bond)", "note": "Its own record lists a doubt.", "r²SCAN+rVV10": -0.5, "HSE06-D3(BJ)": -0.47, "rev-vdW-DF2": -0.45, "RPBE": -0.06, "ωB97M-V": -0.53}, {"member": "1, (*Ge)₂Ge(OH)₂, bond to *Ge (a back bond)", "note": "Its own record lists a doubt.", "r²SCAN+rVV10": -0.5, "CCSD(T) on a cluster": -0.47, "HSE06-D3(BJ)": -0.47, "rev-vdW-DF2": -0.47, "RPBE": -0.19, "ωB97M-V": -0.47}, {"member": "2, (*Ge)Ge(OH)₃, bond to *Ge (a back bond)", "note": "Its own record lists a doubt. Earlier steps left its group in a pit, and the value includes the relief of any strain there.", "r²SCAN+rVV10": -0.48, "CCSD(T) on a cluster": -0.43, "HSE06-D3(BJ)": -0.44, "rev-vdW-DF2": -0.43, "RPBE": -0.18, "ωB97M-V": -0.44}], "agreement": {"margin": 0.03, "all methods but RPBE and CCSD(T) on a cluster": {"on_each_member's_sign": {"agree": 3, "disagree": 0}, "on_each_pair's_order": {"agree": 0, "disagree": 0, "too_close_to_tell": 3}}, "all methods": {"on_each_member's_sign": {"agree": 3, "disagree": 0}, "on_each_pair's_order": {"agree": 0, "disagree": 2, "too_close_to_tell": 1}}, "HSE06-D3(BJ) against r²SCAN+rVV10": {"on_each_member's_sign": {"agree": 3, "disagree": 0}, "on_each_pair's_order": {"agree": 0, "disagree": 0, "too_close_to_tell": 3}, "mean_difference": 0.0333, "mean_absolute_difference_as_percent_of_the_mean_size": 6.8, "mean_absolute_difference_in_changes_between_members_as_percent_of_their_mean_size": null}, "rev-vdW-DF2 against r²SCAN+rVV10": {"on_each_member's_sign": {"agree": 3, "disagree": 0}, "on_each_pair's_order": {"agree": 0, "disagree": 0, "too_close_to_tell": 3}, "mean_difference": 0.0433, "mean_absolute_difference_as_percent_of_the_mean_size": 8.8, "mean_absolute_difference_in_changes_between_members_as_percent_of_their_mean_size": null}, "ωB97M-V against r²SCAN+rVV10": {"on_each_member's_sign": {"agree": 3, "disagree": 0}, "on_each_pair's_order": {"agree": 0, "disagree": 0, "too_close_to_tell": 3}, "mean_difference": 0.0133, "mean_absolute_difference_as_percent_of_the_mean_size": 6.8, "mean_absolute_difference_in_changes_between_members_as_percent_of_their_mean_size": null}, "RPBE against r²SCAN+rVV10": {"on_each_member's_sign": {"agree": 3, "disagree": 0}, "on_each_pair's_order": {"agree": 0, "disagree": 0, "too_close_to_tell": 3}, "mean_difference": 0.35, "mean_absolute_difference_as_percent_of_the_mean_size": 70.9, "mean_absolute_difference_in_changes_between_members_as_percent_of_their_mean_size": null}, "CCSD(T) on a cluster against r²SCAN+rVV10": {"on_each_member's_sign": {"agree": 2, "disagree": 0}, "on_each_pair's_order": {"agree": 0, "disagree": 0, "too_close_to_tell": 1}, "mean_difference": 0.04, "mean_absolute_difference_as_percent_of_the_mean_size": 8.2, "mean_absolute_difference_in_changes_between_members_as_percent_of_their_mean_size": null}}}, {"quantity": "the reaction energy, in eV", "methods_and_checks": [{"for": ["0, (*Ge)₂(*SiH)Ge(OH), bond to *SiH (a dimer bond)"], "about": "Plane-wave PAW DFT on slabs in the DFT code, with no zero-point terms. A learned potential proposed the structures, r²SCAN+rVV10 converged them, and any other method is a single point on those. Where 17 saddles from the same search were set against experiments, mostly for small molecules on silicon and metals, r²SCAN+rVV10's energy from the gas was off by 0.38 eV on average (70% of their mean size), and too low in 16. Against seven measured activation energies of eliminations from silanes, halodisilanes and germanes in the gas, r²SCAN+rVV10 with zero-point terms was off by 0.18 eV on average (8%), and missed our mark on the changes between like reactions (0.28 eV off, or about 100% of their mean size). On those molecules ωB97M-V (7%) and CCSD(T) (5%) met our marks. The highest step of one atom's removal didn't predict the measured activation energies of eight whole etches of Si and SiO₂, and missed our mark. Three of those, all by halogens or their atoms, had a stage for which no path to a stable product was found, and the other five were off by 0.8 eV on average (about 80%). RPBE has no dispersion term, so can put a state that dispersion binds, as it does a large adsorbed molecule, far too high. The methods' agreement is therefore also counted without it."}, {"for": ["1, (*Ge)₂Ge(OH)₂, bond to *Ge (a back bond)", "2, (*Ge)Ge(OH)₃, bond to *Ge (a back bond)"], "about": "Plane-wave PAW DFT on slabs in the DFT code, with no zero-point terms. A learned potential proposed the structures, r²SCAN+rVV10 converged them, and any other method is a single point on those. Where 17 saddles from the same search were set against experiments, mostly for small molecules on silicon and metals, r²SCAN+rVV10's energy from the gas was off by 0.38 eV on average (70% of their mean size), and too low in 16. Against seven measured activation energies of eliminations from silanes, halodisilanes and germanes in the gas, r²SCAN+rVV10 with zero-point terms was off by 0.18 eV on average (8%), and missed our mark on the changes between like reactions (0.28 eV off, or about 100% of their mean size). On those molecules ωB97M-V (7%) and CCSD(T) (5%) met our marks. The highest step of one atom's removal didn't predict the measured activation energies of eight whole etches of Si and SiO₂, and missed our mark. Three of those, all by halogens or their atoms, had a stage for which no path to a stable product was found, and the other five were off by 0.8 eV on average (about 80%). RPBE has no dispersion term, so can put a state that dispersion binds, as it does a large adsorbed molecule, far too high. The methods' agreement is therefore also counted without it. A value “on a cluster” is a hybrid's on the slab, corrected to the named method on a cluster that is cut from it, and so isn't independent of that hybrid's."}], "members": [{"member": "0, (*Ge)₂(*SiH)Ge(OH), bond to *SiH (a dimer bond)", "note": "Its own record lists a doubt.", "r²SCAN+rVV10": -0.41, "HSE06-D3(BJ)": -0.27, "rev-vdW-DF2": -0.3, "RPBE": 0.22, "ωB97M-V": -0.5}, {"member": "1, (*Ge)₂Ge(OH)₂, bond to *Ge (a back bond)", "note": "Its own record lists a doubt.", "r²SCAN+rVV10": 0.15, "CCSD(T) on a cluster": 0.18, "HSE06-D3(BJ)": 0.3, "rev-vdW-DF2": 0.25, "RPBE": 0.61, "ωB97M-V": 0.12}, {"member": "2, (*Ge)Ge(OH)₃, bond to *Ge (a back bond)", "note": "Its own record lists a doubt. Earlier steps left its group in a pit, and the value includes the relief of any strain there.", "r²SCAN+rVV10": 0.24, "CCSD(T) on a cluster": 0.22, "HSE06-D3(BJ)": 0.39, "rev-vdW-DF2": 0.33, "RPBE": -0.36, "ωB97M-V": 0.26}], "agreement": {"margin": 0.03, "all methods but RPBE and CCSD(T) on a cluster": {"on_each_member's_sign": {"agree": 3, "disagree": 0}, "on_each_pair's_order": {"agree": 3, "disagree": 0}}, "all methods": {"on_each_member's_sign": {"agree": 1, "disagree": 2}, "on_each_pair's_order": {"agree": 1, "disagree": 2}}, "HSE06-D3(BJ) against r²SCAN+rVV10": {"on_each_member's_sign": {"agree": 3, "disagree": 0}, "on_each_pair's_order": {"agree": 3, "disagree": 0}, "mean_difference": 0.147, "mean_absolute_difference_as_percent_of_the_mean_size": 55.0, "mean_absolute_difference_in_changes_between_members_as_percent_of_their_mean_size": 1.5}, "rev-vdW-DF2 against r²SCAN+rVV10": {"on_each_member's_sign": {"agree": 3, "disagree": 0}, "on_each_pair's_order": {"agree": 3, "disagree": 0}, "mean_difference": 0.1, "mean_absolute_difference_as_percent_of_the_mean_size": 37.5, "mean_absolute_difference_in_changes_between_members_as_percent_of_their_mean_size": 3.1}, "ωB97M-V against r²SCAN+rVV10": {"on_each_member's_sign": {"agree": 3, "disagree": 0}, "on_each_pair's_order": {"agree": 3, "disagree": 0}, "mean_difference": -0.0333, "mean_absolute_difference_as_percent_of_the_mean_size": 17.5, "mean_absolute_difference_in_changes_between_members_as_percent_of_their_mean_size": 16.9}, "RPBE against r²SCAN+rVV10": {"on_each_member's_sign": {"agree": 1, "disagree": 2}, "on_each_pair's_order": {"agree": 1, "disagree": 2}, "mean_difference": 0.163, "mean_absolute_difference_as_percent_of_the_mean_size": 211.2, "mean_absolute_difference_in_changes_between_members_as_percent_of_their_mean_size": 189.2}, "CCSD(T) on a cluster against r²SCAN+rVV10": {"on_each_member's_sign": {"agree": 2, "disagree": 0}, "on_each_pair's_order": {"agree": 1, "disagree": 0}, "mean_difference": 0.005, "mean_absolute_difference_as_percent_of_the_mean_size": 12.8, "mean_absolute_difference_in_changes_between_members_as_percent_of_their_mean_size": 55.6}}}]}